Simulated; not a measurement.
{"formula": "Ca3GaP3", "space_group": "Cmce", "property": "lattice thermal conductivity", "of": {"temperature_K": 600}, "method": {"name": "the phonons' Boltzmann equation with three-phonon, four-phonon and isotope scattering, and wave-like tunnelling between branches, on forces from r²SCAN", "program": "The DFT code, phono3py 4.13 and FourPhonon 1.3, with our own scripts for the force constants", "known_error": "In our test of r²SCAN near 300 K on 7 crystals with such strongly damped phonons, it was typically a factor of 1.4 from the measured value, and mostly too low."}, "notes": ["The crystal is taken as perfectly ordered, and any mixing of its elements on one kind of site, as in a solid solution, would usually lower the conductivity, and greatly if their masses differ widely.", "The conductivity is a mean over directions, for the perfect lattice as it is at 0 K, whether or not that survives to this temperature.", "The force constants were fitted to the forces in 50 randomly displaced supercells, with Born charges found by perturbation theory with r²SCAN.", "The strongest bonds set the cubic forces' share, which says little of a loosely held atom.", "The carriers' medians are weighted by the heat that each mode carries, and that of the free path needn't be the product of the other two. These medians follow whichever modes still carry the heat, so more scattering can raise them.", "Branches are counted from the lowest at each wavevector.", "The phonons' mesh has 210 wavevectors, and a listed mode's share of the heat is that of all its equivalent wavevectors together. The modes nearest Γ also stand for the longer waves that the mesh misses, so their shares, and those of the lowest frequencies, depend on the mesh.", "Tunnelling between branches is in the conductivity, and is left out of the shares of the heat and of the medians.", "An element's sites are numbered in the order in which the structure lists them.", "Wavevectors q are in the reciprocal axes of the conventional cell."], "caution": "Some of these results are doubtful; see the notes after them.", "structure": {"cell": {"a": 18.011, "b": 6.143, "c": 11.799}, "sites": [["Ca", "8f", 0, 0.1787, 0.1479], ["Ca", "16g", 0.178, 0.189, 0.8689], ["Ga", "8d", 0.412, 0, 0], ["P", "8f", 0, 0.2123, 0.3931], ["P", "16g", 0.1608, 0.2172, 0.6227]], "relaxed_in": "r²SCAN", "starting_structure": "a guess, made by putting other elements into another crystal's structure, and relaxing or resizing it with learned potentials"}, "values": {"conductivity_W_per_m_K": 1.6, "conductivity_by_axis_W_per_m_K": {"a": 1.5, "b": 1.5, "c": 1.7}, "isotopically_pure_conductivity_W_per_m_K": 1.6, "conductivity_in_100_nm_grains_W_per_m_K": 1.2, "conductivity_by_axis_within_one_100_nm_grain_W_per_m_K": {"a": 1.2, "b": 1.2, "c": 1.3}, "frequency_below_which_heat_is_carried_in_100_nm_grains_cm-1": {"50%": 55, "90%": 164}, "percent_of_heat_by_the_lowest_three_branches_in_100_nm_grains": 65, "lattice_thermal_diffusivity_mm2_per_s": 0.9, "isochoric_heat_capacity_MJ_per_m3_K": 1.74, "heat_carriers": {"median_free_path_nm": 25, "median_speed_km_per_s": 3.1, "median_lifetime_ps": 6.0, "percent_of_heat_capacity_that_carries_half_the_heat": 0.32}, "frequency_below_which_heat_is_carried_cm-1": {"50%": 45, "90%": 139}, "percent_of_heat_by_frequency_cm-1": {"0 to 20": 5, "20 to 40": 38, "40 to 60": 28, "60 to 80": 11, "80 to 100": 4, "100 to 120": 2, "120 to 140": 2, "140 to 160": 2, "160 to 180": 2, "180 to 200": 2, "over 200": 4}, "percent_of_heat_by_branch": {"1": 20, "2": 35, "3": 20, "4": 3, "5": 4, "6": 1, "7 to 84": 17}, "modes_that_carry_the_most_heat": [{"branch": 2, "at": "q = (0, 0, 1/5)", "equivalent_wavevectors": 2, "frequency_cm-1": 20, "speed_km_per_s": 3.5, "lifetime_ps": 62, "percent_of_heat": 6.0}, {"branch": 1, "at": "q = (0, 0, 1/5)", "equivalent_wavevectors": 2, "frequency_cm-1": 19, "speed_km_per_s": 3.3, "lifetime_ps": 55, "percent_of_heat": 4.7}, {"branch": 2, "at": "q = (0, 1/7, 0)", "equivalent_wavevectors": 2, "frequency_cm-1": 27, "speed_km_per_s": 3.4, "lifetime_ps": 29, "percent_of_heat": 4.0}, {"branch": 3, "at": "q = (1/3, 0, 1/5)", "equivalent_wavevectors": 4, "frequency_cm-1": 48, "speed_km_per_s": 5.5, "lifetime_ps": 8.6, "percent_of_heat": 4.0}, {"branch": 2, "at": "q = (1/3, 0, 0)", "equivalent_wavevectors": 2, "frequency_cm-1": 20, "speed_km_per_s": 3.2, "lifetime_ps": 40, "percent_of_heat": 3.8}, {"branch": 3, "at": "q = (0, 1/7, 1/5)", "equivalent_wavevectors": 4, "frequency_cm-1": 56, "speed_km_per_s": 5.5, "lifetime_ps": 6.2, "percent_of_heat": 3.5}, {"branch": 2, "at": "q = (1/3, 1/7, 0)", "equivalent_wavevectors": 4, "frequency_cm-1": 34, "speed_km_per_s": 3.4, "lifetime_ps": 17, "percent_of_heat": 3.4}, {"branch": 2, "at": "q = (1/3, 0, 1/5)", "equivalent_wavevectors": 4, "frequency_cm-1": 29, "speed_km_per_s": 3.4, "lifetime_ps": 16, "percent_of_heat": 2.8}], "heat_capacity_weighted_anharmonic_linewidth_percent_of_frequency": 4.7, "cubic_forces_at_classical_thermal_displacements_percent_of_harmonic": 27, "four_phonon_percent_of_heat_carrying_phonons_scattering": 11, "tunnelling_percent_of_conductivity": 27}, "ground_state": {"method": "r²SCAN", "program": "dft", "energy_above_hull_meV_per_atom": 16, "magnetic_order": "none"}, "notes_on_the_results": {"notes": ["The conductivity would be 9% higher without four-phonon scattering, and unchanged in the relaxation-time approximation.", "Our own correction for the longest sound waves, which phono3py's mesh samples poorly, gives 14% of the conductivity.", "The grains' walls are taken to scatter every phonon. The conductivity in grains includes 0.42 W/(m K) of tunnelling, which was calculated again with the walls' scattering added to the modes' widths. The values by axis within one grain include tunnelling.", "Tunnelling isn't calculated again for the mean values without four-phonon scattering and with one isotope of each element, but is held at 0.42 W/(m K).", "By the fitted force constants, the lowest optical mode at Γ is 69 cm⁻¹, moving the atoms mostly along a, with 37% of its kinetic energy on Ca (22% on Ca2 and 15% on Ca1), 32% on P (21% on P2 and 11% on P1) and 31% on Ga; and the lowest mode of the waves that double the cell, at q = (0, 0, 1/2), is 45 cm⁻¹, moving the atoms mostly along a, with 42% of its kinetic energy on Ca (28% on Ca2 and 14% on Ca1), 31% on P (21% on P2 and 10% on P1) and 26% on Ga. A mode can be low because its atoms are heavy, so these shares needn't show which atom is held most loosely.", "At 600 K its phonons are strongly damped. Heat then also shifts their frequencies, which is left out, and can change the value by a third or more.", "A separate calculation of its harmonic spectrum, by frozen waves, found no imaginary mode at its own wavevectors.", "The remaining notes are on the crystal's structure and ground state.", "The crystal lies 16 meV per atom above another structure of this formula, one built by analogy with a form of Ca₃InP₃, in space group Pnma.", "At its size, the gap in r²SCAN is typically 20 to 40% too narrow, by our tests, and can be under half the real one."]}, "run_times": {"this_property": ["Drawing of randomly displaced supercells: 2 s on 4 vCPUs (Intel Xeon).", "r²SCAN single point, 54 runs: from 9 s (112 atoms, 2 k-points) to 77 s (140 atoms, 4 k-points) on 16 vCPUs, summing to 23 min.", "r²SCAN DFPT permittivity and Born charges with their ground state (28 atoms, 45 k-points, further k-points of its own for the field's response): 72 s on 16 vCPUs (AMD EPYC).", "phono3py and FourPhonon, phonon Boltzmann transport with three-phonon scattering and randomly sampled four-phonon processes, after a fit of force constants to given forces (28 atoms, 210 three-phonon q-points): 3.7 min on 16 vCPUs (Intel Xeon).", "Together these used 7.5 vCPU-hours."]}}